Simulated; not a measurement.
{"formula": "RbTl2Al3F12", "space_group": "R-3m", "property": "relaxed structure and formation energy", "method": {"name": "r²SCAN", "program": "our DFT code", "known_error": "On oxides and halides in our tests, it missed measured formation enthalpies by 0.07 eV per atom and volumes by 1% on average. Its competing phases and elements may have used any of our builds. Put on one zero, their energies agreed within 0.13 meV per atom in nine of ten, but about one magnetic run in fifty ended in another state."}, "notes": ["A learned potential took the relaxation's first steps, and DFT finished it. No distortion of lower symmetry was looked for, except any that an order of spins or orbitals brings, so the crystal may be unstable against one.", "The values with spin–orbit coupling rest on a further run, with no atom moved. All the others leave it out. In our tests on six compounds, our DFT code and VASP differed by 0.01 eV per atom on average in the coupling's effect on the formation energy.", "The hull is built from a list of measured and predicted phases of these elements, in the same method. Most of those were relaxed by a learned potential and then loosely by DFT, which in a few left the potential's cell as it was.", "Without spin–orbit coupling, which lowers free atoms of Tl, Pb, Bi and Po, the cohesive energy is too high.", "A label such as F1 counts that element's sites, in the structure's order.", "The formation energy is relative to bcc Rb, hcp Tl, fcc Al and F₂ molecules.", "Our list of phases has no other structure of this formula, so none was compared.", "Without spin–orbit coupling, the gap in r²SCAN of a halide of Tl or Pb is typically about 10% too narrow.", "With spin–orbit coupling a gap in r²SCAN is usually too narrow, so it needn't be nearer the real one than the gap without."], "structure": {"cell": {"a": 7.055, "c": 18.29}, "sites": [["Rb", "3a", 0, 0, 0], ["Tl", "6c", 0, 0, 0.3676], ["Al", "9d", 0.5, 0, 0.5], ["F", "18h", 0.1232, 0.8768, 0.1524], ["F", "18h", 0.1402, 0.8598, 0.7388]], "relaxed_in": "r²SCAN", "before_relaxation": {"source": "a calculated one from the Alexandria database", "space_group": "R-3m", "cell": {"a": 7.175, "c": 18.787}, "sites": [["Rb", "3a", 0, 0, 0], ["Tl", "6c", 0, 0, 0.3635], ["Al", "9d", 0.5, 0, 0.5], ["F", "18h", 0.123, 0.877, 0.154], ["F", "18h", 0.1434, 0.8566, 0.7399]]}}, "values": {"formation_energy_eV_per_atom": -3.379, "energy_above_hull_meV_per_atom": 14, "cohesive_energy_eV_per_atom": 4.84, "band_gap_eV": 6.14, "gap_is_direct": false, "least_direct_gap_eV": 6.16, "density_g_per_cm3": 5.08, "volume_Å3_per_atom": 14.6, "magnetic_order": "none", "formation_energy_with_spin_orbit_eV_per_atom": -3.357, "band_gap_with_spin_orbit_eV": 5.82, "least_direct_gap_with_spin_orbit_eV": 5.84, "dimensions_of_bonding": 3, "is_polar": false, "nearest_neighbours_Å": {"Al–F": 1.76, "Tl–F": 2.59, "Rb–F": 2.7}, "neighbours": {"Rb": "12 F (6 at 2.70 and 6 at 3.17 Å)", "Tl": "3 F at 2.59 Å [TlF₃, with angles of 70°]", "Al": "6 F (2 at 1.76 and 4 at 1.85 Å) [AlF₆ octahedron]", "F1": "2 Al at 1.85 Å (145° apart) and 1 Rb at 3.17 Å", "F2": "1 Al at 1.76 Å, 1 Tl at 2.59 Å and 1 Rb at 2.70 Å"}, "shortest_distances_of_other_pairs_Å": {"Al–Al": 3.53, "Rb–Al": 3.67}, "lowest_mixture_of_other_formulas": [{"formula": "TlAlF4", "space_group": "C2/c", "share_of_atoms": 0.667, "formation_energy_eV_per_atom": -3.263, "structure_is_from": "the Materials Project"}, {"formula": "RbAlF4", "space_group": "Pmmn", "share_of_atoms": 0.333, "formation_energy_eV_per_atom": -3.654, "structure_is_from": "the Materials Project"}], "energy_above_that_mixture_meV_per_atom": 14}, "notes_on_the_results": {"notes": ["Through its 3 F, Tl shares corners with 3 Al. Through its 6 F, Al shares corners with 2 Tl and 4 Al (Al–F–Al 145°). That count leaves out Rb.", "No moments survive from a start with parallel spins.", "The band gap is indirect, from a point near k = (0.22, 0.22, 0) to a point near k = (0.35, 0.28, 0.41). At their nearest, the two edges' k-points lie 0.22 Å⁻¹ apart. The least direct gap lies at a point near k = (0.32, 0.29, 0.14). Here k is in the reciprocal axes of the conventional cell."]}, "run_times": {"relaxation_and_ground_state": ["The learned potential PET-MAD, first guess at the structure, which DFT may not use (18 atoms): 10 s on 4 vCPUs (Intel Xeon).", "Our DFT code, r²SCAN single point, 2 runs (18 atoms): 4 s (3×3×3 k-mesh) and 17 s (50 k-points, spin-polarised) on 4 vCPUs.", "Our DFT code, r²SCAN relaxation (18 atoms, 50 k-points, 7 steps): 17 s on 4 vCPUs (Intel Xeon).", "Our DFT code, r²SCAN relaxation (18 atoms, 162 k-points, 2 steps): 7 s on 16 vCPUs (Intel Xeon).", "Our DFT code, r²SCAN single point with band energies, 3 runs (18 atoms, 50 k-points): from 6 s (bands at 24 k-points) to 14 s (bands at 34 k-points) on 4 vCPUs, summing to 31 s.", "Our DFT code, r²SCAN+SOC single point with band energies, 2 runs (18 atoms, 3×3×3 k-mesh): 11 s (bands at 12 k-points) and 13 s (with a search for the band edges over many further k-points) on 16 vCPUs (Intel Xeon).", "Together these used 14 vCPU-minutes."]}}